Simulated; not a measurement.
{"film": "amorphous Ga–Zn oxide (Ga:Zn = 2:1)", "defect": "one added H", "method": "Plane-wave PAW DFT in VASP 6.6.1, with the potentials In_d, Ga_d_GW, Zn, O and H, at 450 eV, in a periodic amorphous cell of about 72 metal atoms, made self-consistent at the one k-point (¼, ¼, ¼). Each run begins with a rough one in PBEsol, which in a charged cell gives a BRMIX warning, as it starts from neutral atoms. Every run is a single point at a structure that r²SCAN relaxed in our DFT code, in a cell that a learned potential had quenched. A defect's structure is a minimum from a search about one site. It needn't be the lowest there, nor its charge the stable one. The cell has one defect for about 100 O, and a uniform background cancels any charge. Its O are matched to the perfect film's by the least movement, which also names any vacant site, and a distance from the defect is from the nearest of that site and its H. r²SCAN and LAK are meta-GGAs, and HSE06 is a screened hybrid. A shift is a core electron's binding energy, as XPS sees it, less its element's mean in the perfect cell. An initial-state shift has no hole, and is that of the depth of r²SCAN's 1s level, for the metals too. A shift with the hole comes from the cost in total energy of taking an electron from one atom's O 1s, In 3d, Ga 2p or Zn 2p shell and out of the cell, while the valence electrons relax, without spin, and the atoms and the other core electrons are held. That cost less the 1s level's depth is set against its mean over eight O, or two atoms of that metal, drawn at random from the perfect cell, and the difference is added to the initial-state shift. A defect's cell is aligned with the perfect one on the levels of the half of the atoms that lie furthest from the defect. The atoms described are any hydroxyl's O, the nearest metal to any H on metal and, where electrons are trapped, the nearby metal or pair of metals whose spheres gain most s electrons in r²SCAN. Beside an H, those must also match the metals that hold the electrons in our DFT code. If that leaves no O or no metal, the most changed one is added, which is that within 4 Å whose 1s level the defect moves most, up or down. In, Ga and Zn count as bonded to O within 2.65, 2.35 and 2.5 Å, and to H within 2.45, 2.2 and 2.25, and H to O within 1.3.", "film's_making": "The film is modelled by 8 cubic, periodic and stoichiometric cells of 168 atoms, with no surface and no hydrogen of their own. A learned potential cooled each from a melt, at 10 K/ps from 1,900 to 700 K, at no pressure. r²SCAN relaxed the cells to zero pressure, though a cube keeps a shear stress of about 1 GPa, and aged them: it put a vacancy (neutral, and +2) or a proton at each O, or a hydride beside each metal atom, relaxed, undid that and relaxed again, and kept any form that was over 0.04 eV lower with no O–O or metal–metal bond. A wider search can still find lower ones. A sputtered or ALD film isn't made so, and its structure may differ.", "known_errors": "An initial-state shift can have the wrong sign beside a defect: in our first 450 or so defects, r²SCAN's hole added 0.4 to 1.0 eV at a hydroxyl, and took 0.3 to 1.0 eV from a metal with trapped electrons, 0.2 ± 0.1 from a hydride's metal and 0.1 ± 0.2 from an O beside a vacancy. Beside a charged defect that was alone, with no free carriers, the shifts would be roughly 0.2 eV higher for each positive charge and lower for each negative one, which can be 100% of them, and that isn't added. The few drawn atoms leave the zero of the shifts with a hole unsure by about 0.04 eV, or 8% of a shift of 0.5 eV. In five defects' cells, a cutoff of 600 eV or four k-points moved r²SCAN's shifts by at most 0.01 eV, or 2% of their mean size. Between gases, such shifts were within about 5% of those of PySCF with all electrons, though each metal had only two or three gases. No larger cell was tried, and no second code has repeated a film.", "lab_check": "Against hydroxyls' measured O 1s shifts in eight crystalline hydroxides and oxyhydroxides, r²SCAN's were 14% (0.16 eV) off on average, mostly too small, which passes our bar of 25%. LAK's and HSE06's were 12% off. In amorphous InGaZnO₄, ZnGa₂O₄ and ZnAl₂O₄, seven separations of O 1s from a metal's line, less the same in that metal's own oxide, were 92% (0.23 eV) off in r²SCAN, which misses that bar, though the sources themselves scatter by 0.1 to 0.3 eV. The shifts of metal–metal bonds in GaSe and InSe had the right sign and were 33% too small, but are too few for a test. No shift at a vacancy or a hydride was checked.", "series": "XPS shifts: added H atoms in amorphous Ga–Zn oxide (Ga:Zn = 2:1)", "cell": {"name": "cell 5, site 118", "atoms_with_no_defect": "Ga48 Zn24 O96", "side_Å": 12.79, "film's_density_g/cm³": 5.08}, "charge": "+1", "hydrogen_is": "a hydroxyl", "atoms_within_4_Å_of_the_defect_or_described_below,_by_their_numbers_in_this_cell,_xyz_in_Å": "H 168: 0.00 0.00 0.00; O 75: -0.14 0.93 0.28; O 96: -0.21 -1.59 -0.63; Ga 6: 0.93 2.01 -0.88; Ga 9: -2.01 -1.28 -0.61; Zn 61: 0.33 1.22 2.13; Ga 33: 1.43 -2.19 0.11; O 106: 2.50 1.15 -0.29; O 99: 1.93 -1.24 1.55; O 81: -0.58 -0.41 2.78; O 116: -2.61 0.41 -1.21; O 134: 1.15 1.17 -2.53; O 112: -0.66 3.05 -1.01; O 118: 2.17 -1.93 -1.55; O 86: -2.73 -1.74 1.04; Ga 29: 0.54 -2.37 -2.44; Ga 12: -2.38 -0.61 2.44; Zn 60: -1.87 1.82 -2.29; Ga 32: 0.81 -1.60 3.00; Zn 54: 2.92 0.08 -2.01; Ga 3: 3.31 0.40 1.23; O 145: -0.92 -1.36 -3.23; O 149: 2.18 1.32 2.61; Ga 11: -1.66 3.26 0.56; O 90: -0.86 2.87 2.21", "about_this_form": ["The film doesn't go back once this defect is undone, so its changes include a lasting rearrangement."], "atoms": [{"line": "O 1s of atom 75", "is": "a hydroxyl's O", "neighbours_(and_how_many_O_each_metal_has)": "Ga at 1.91 Å (5 O), Zn at 1.93 Å (4 O); H at 0.984 Å", "from_the_defect_Å": 0.98, "in_the_perfect_film": "Zn at 1.86 Å (4 O), Ga at 1.89 Å (5 O), Ga at 1.92 Å (5 O)", "moved_from_there_Å": 0.32, "initial-state_shift_in_r²SCAN_eV": -0.08, "of_which_the_change_from_the_perfect_film_eV": 0.13, "shift_with_the_hole_eV": {"r²SCAN": 0.48, "LAK": 0.58, "HSE06": 0.48}}, {"line": "Ga 2p of atom 3", "is": "the most changed metal within 4 Å", "neighbours": "O at 1.86, 1.88, 1.92, 2.01, 2.12 and 2.17 Å; nearest metal Ga at 2.93 Å", "from_the_defect_Å": 3.55, "in_the_perfect_film": "O at 1.85, 1.89, 1.90, 1.96 and 1.98 Å; nearest metal Zn at 2.90 Å", "moved_from_there_Å": 0.28, "initial-state_shift_in_r²SCAN_eV": -0.48, "of_which_the_change_from_the_perfect_film_eV": -0.24, "shift_with_the_hole_eV": {"r²SCAN": -0.52, "LAK": -0.47, "HSE06": -0.54}}], "other_atoms_within_4_Å": {"columns": "the atom (and its neighbours), its distance from the defect in Å, its initial-state shift in r²SCAN, and the change in that from the perfect film, in eV", "rows": ["O 96 (Ga3) 1.72 -0.19 0.19", "Ga 6 (5 O) 2.38 -0.47 -0.22", "Ga 9 (4 O) 2.46 0.14 -0.17", "Zn 61 (4 O) 2.47 0.07 -0.08", "Ga 33 (4 O) 2.62 -0.02 0.08", "O 106 (Ga3Zn) 2.76 -0.46 -0.24", "O 99 (Ga3, was Ga2Zn) 2.77 0.08 -0.12", "O 81 (Ga2Zn) 2.87 0.15 0.14", "O 116 (Ga2Zn) 2.90 0.14 -0.36", "O 134 (Ga2Zn) 3.02 -0.56 -0.15", "O 112 (Ga3Zn) 3.28 0.12 0.20", "O 118 (Ga2Zn2) 3.30 -0.10 0.04", "O 86 (Ga2Zn) 3.40 -0.03 -0.37", "Ga 29 (5 O) 3.45 0.11 0.03", "Ga 12 (4 O) 3.46 -0.08 0.23", "Zn 60 (4 O) 3.47 0.33 0.07", "Ga 32 (4 O) 3.50 0.13 0.06", "Zn 54 (5 O, was 6 O) 3.55 -0.50 -0.10", "O 145 (Ga3) 3.63 0.54 0.00", "O 149 (Ga2Zn2) 3.65 -0.06 -0.18", "Ga 11 (4 O, was 5 O) 3.70 0.12 0.15", "O 90 (Ga2Zn) 3.72 0.65 0.89"]}, "initial-state_shifts_in_r²SCAN_of_the_cell's_95_O_other_than_a_hydroxyl's": {"mean_change_from_the_perfect_film_of_the_12_within_4_Å_eV": 0.0, "greatest_eV": {"here": 0.87, "at_the_same_sites_in_the_perfect_film": 0.9}, "number_over_+0.8_eV": {"here": 3, "at_the_same_sites_in_the_perfect_film": 1}}, "rough_addition_to_the_shifts_beside_the_defect_if_it_were_alone,_with_no_background_or_free_carriers,_as_a_point_charge_in_the_film's_calculated_static_permittivity_eV": 0.25, "mean_seconds_for_one_hole_on_16_vCPUs,_with_the_last_two_starting_from_r²SCAN's_orbitals": {"the start in PBEsol": 263, "r²SCAN": 368, "LAK": 406, "HSE06": 3243}, "run_times": ["r²SCAN ground state, with core levels and field gradients, in VASP, 2 runs (168 to 169 atoms): 431 to 681 s each on 16 vCPUs (AMD EPYC).", "single points with a core hole in r²SCAN, then LAK, then HSE06, in VASP, 2 runs (169 atoms): 3,899 to 4,665 s each on 16 vCPUs (AMD EPYC, Intel Xeon).", "LAK ground state, with core levels and field gradients, in VASP (169 atoms): 793 s on 16 vCPUs (AMD EPYC).", "HSE06 ground state, with core levels and field gradients, in VASP (169 atoms): 4,148 s on 16 vCPUs (AMD EPYC)."]}